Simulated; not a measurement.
{"material": "amorphous In₆₇Al₃₃ oxide", "family": "amorphous oxide semiconductors", "design": {"base": "In", "second": "Al", "second_percent": 33, "third": null, "third_percent": 0, "fourth": null, "fourth_percent": 0}, "nominal_atomic_percent": {"Al": 13.2, "In": 26.8, "O": 60.0}, "method": "One cell of this glass, which learned potentials quenched from the melt and DFT then relaxed. One cell's values scatter about the glass's. Springs kept the hot anions from pairing. So fast a quench leaves more disorder than a real glass has, and the composition may really crystallise or unmix. VASP then calculated the cells in r²SCAN+rVV10 at one k-point, without spin. A cell counts as relaxed if no force is over 0.15 eV/Å. A learned potential proposes how the ions follow a strain or a field, and directions in which it slides are pinned. That can leave one cell's modulus a fifth too high. The moduli are Voigt's averages, an upper bound. Neighbours are counted within 1.32 times the cation's usual distance to its three nearest anions, and their means are over the cations. The mean bond length averages each kind of bond's median. The formation energy is from the elements' crystals and molecules, whose runs had their own cutoff and k-meshes, with no correction. The electrons' responses are plain r²SCAN's. The spectrum is of independent electrons on a finer mesh, with the empty bands raised by HSE06's shift. Tauc's line is fitted where α is 30,000 to 200,000 per cm, and no gap is given where it ends well below the cells' lowest transitions. The index is at 633 nm, from ε∞ in a finite field, with that spectrum's dispersion.", "check_against_measurements": {"summary": "Against measurements on dense films and bulk glasses of oxides and oxynitrides, this method's mean error, and its root-mean-square error in a change, were: density 1% low and 5% (45 cases); Young's modulus 18% low and 21% (29 cases); index 1% high and 3% (34 cases); dielectric constant κ 3% low and 37% (76 cases); Tauc gap 13% low and 23% (31 cases, and 1 with no value). Over amorphous materials of all sorts, they were 1% high and 2% for 50 bond lengths, and 1% high and 13% for 53 coordination numbers. No formation energy or thermal conductivity was compared.", "properties": {"density": {"bar": "met", "least_change_taken_as_resolved": "12%"}, "Young's modulus": {"bar": "missed, with an error in a change of 21% (23% among films), against a bar of 11% and 64% for predicting no change", "least_change_taken_as_resolved": "26%"}, "refractive index": {"bar": "missed, with an error in a change of 4.1% among films, against a bar of 3.5% and 19% for predicting no change", "least_change_taken_as_resolved": "7%"}, "dielectric constant κ": {"bar": "missed, with an error in a change of 37% (45% among films), against a bar of 15% and 90% for predicting no change", "least_change_taken_as_resolved": "57%"}, "mean bond length": {"bar": "missed, with an error in a change of 2.7% among films, against a bar of 2% and 22% for predicting no change", "least_change_taken_as_resolved": "4%"}, "mean coordination number": {"bar": "missed, with an error in a change of 13% (15% among films), against a bar of 10% and 69% for predicting no change", "least_change_taken_as_resolved": "17%"}}}, "atoms_in_the_cell": {"Al": 13, "In": 27, "O": 60}, "density_g_per_cm3": 5.906, "youngs_modulus_gpa": 125.022, "mean_coordination": 5.25, "mean_bond_length_angstrom": 2.057, "formation_energy_ev_per_atom": -2.236, "static_dielectric_constant": 14.231, "refractive_index": 1.991, "bulk_modulus_gpa": 117.949, "shear_modulus_gpa": 47.237, "electronic_dielectric_constant": 3.795, "hse06_gap_between_levels_at_gamma_ev": 2.82, "failures": [], "structure_from_the_learned_potential": {"cubic_cell_side_angstrom": 10.762, "positions_angstrom": {"Al": [[9.423, 2.967, 5.964], [10.032, 6.633, 9.495], [3.098, 0.08, 10.489], [6.268, 7.352, 5.043], [3.925, 8.486, 6.657], [8.616, 4.226, 8.634], [0.094, 5.15, 4.014], [5.067, 6.082, 2.379], [3.617, 8.268, 1.437], [8.827, 1.865, 3.33], [6.113, 3.303, 9.535], [1.088, 8.772, 10.425], [5.94, 2.577, 1.841]], "In": [[5.873, 0.245, 10.218], [3.657, 0.33, 2.805], [9.292, 6.506, 6.217], [9.533, 4.037, 0.841], [9.408, 7.42, 2.433], [3.739, 2.086, 7.656], [7.073, 8.208, 7.937], [1.73, 5.728, 1.302], [0.376, 1.862, 9.473], [8.891, 9.441, 10.573], [3.495, 6.741, 9.379], [6.446, 2.804, 6.035], [3.623, 3.649, 4.097], [7.535, 4.776, 3.309], [1.032, 8.632, 7.166], [3.047, 3.169, 0.15], [8.508, 1.028, 8.249], [0.492, 10.125, 2.64], [1.006, 2.355, 2.349], [6.832, 9.899, 2.649], [2.178, 7.413, 4.251], [5.118, 5.506, 7.045], [6.885, 6.507, 10.732], [1.575, 4.826, 6.581], [1.015, 1.268, 5.735], [6.009, 10.524, 5.464], [9.042, 9.958, 5.348]], "O": [[7.223, 4.672, 9.656], [9.777, 0.273, 9.625], [2.424, 9.208, 2.542], [0.32, 7.96, 9.074], [8.018, 3.189, 4.65], [7.074, 6.478, 6.413], [10.076, 1.057, 2.173], [0.157, 10.299, 6.389], [5.582, 6.814, 8.833], [2.776, 1.224, 1.055], [10.456, 4.412, 5.686], [6.318, 6.556, 3.518], [2.953, 8.31, 8.109], [7.86, 0.45, 3.84], [2.602, 8.961, 5.579], [5.19, 7.16, 0.966], [9.166, 6.035, 4.141], [2.44, 2.804, 6.019], [3.105, 5.458, 7.723], [0.623, 6.552, 2.89], [10.36, 3.901, 2.844], [5.198, 4.322, 5.297], [1.784, 0.917, 3.724], [5.178, 2.924, 0.197], [1.559, 10.354, 9.944], [0.67, 6.883, 6.061], [9.647, 5.566, 8.154], [4.217, 9.73, 0.571], [3.204, 5.209, 10.718], [6.262, 0.76, 1.4], [8.118, 3.417, 7.173], [5.442, 9.279, 7.032], [8.265, 5.746, 1.489], [4.598, 7.15, 5.687], [7.821, 2.902, 2.081], [10.074, 8.93, 3.813], [10.61, 8.844, 0.943], [9.382, 3.134, 9.728], [7.186, 8.829, 4.757], [2.255, 2.62, 8.982], [5.023, 9.844, 3.684], [7.748, 0.602, 6.424], [3.467, 6.812, 2.654], [2.543, 3.856, 2.257], [10.669, 5.805, 0.133], [1.995, 5.151, 4.538], [5.596, 4.414, 2.326], [8.946, 8.45, 6.944], [7.878, 8.618, 1.465], [10.019, 1.785, 4.75], [5.252, 3.568, 8.01], [7.269, 9.82, 9.293], [2.382, 7.706, 0.237], [10.381, 2.104, 7.349], [4.935, 1.41, 6.076], [0.771, 3.064, 0.419], [4.756, 2.104, 3.169], [8.457, 7.445, 9.726], [6.906, 1.8, 9.246], [4.133, 0.659, 9.199]]}}, "structure_relaxed_by_dft": {"cubic_cell_side_angstrom": 10.744, "positions_angstrom": {"Al": [[9.411, 2.958, 5.943], [10.014, 6.619, 9.484], [3.094, 0.072, 10.459], [6.255, 7.339, 5.038], [3.914, 8.479, 6.647], [8.606, 4.213, 8.614], [0.098, 5.154, 4.016], [5.051, 6.069, 2.375], [3.617, 8.251, 1.438], [8.805, 1.853, 3.32], [6.097, 3.298, 9.517], [1.087, 8.749, 10.414], [5.936, 2.574, 1.84]], "In": [[5.863, 0.246, 10.195], [3.66, 0.337, 2.798], [9.271, 6.502, 6.209], [9.504, 4.026, 0.845], [9.398, 7.405, 2.429], [3.725, 2.084, 7.639], [7.064, 8.191, 7.929], [1.726, 5.708, 1.31], [0.374, 1.868, 9.459], [8.876, 9.433, 10.558], [3.493, 6.738, 9.37], [6.442, 2.774, 6.016], [3.612, 3.631, 4.111], [7.516, 4.771, 3.318], [1.021, 8.625, 7.166], [3.039, 3.161, 0.151], [8.492, 1.016, 8.227], [0.499, 10.113, 2.631], [1.0, 2.361, 2.359], [6.812, 9.868, 2.628], [2.171, 7.415, 4.245], [5.114, 5.489, 7.035], [6.874, 6.499, 10.721], [1.558, 4.814, 6.591], [1.023, 1.256, 5.73], [5.988, 10.504, 5.446], [9.023, 9.942, 5.335]], "O": [[7.214, 4.663, 9.637], [9.766, 0.276, 9.613], [2.424, 9.193, 2.537], [0.326, 7.936, 9.063], [8.012, 3.172, 4.631], [7.062, 6.457, 6.403], [10.059, 1.055, 2.164], [0.147, 10.284, 6.38], [5.578, 6.804, 8.829], [2.772, 1.21, 1.046], [10.43, 4.41, 5.676], [6.301, 6.552, 3.509], [2.951, 8.307, 8.105], [7.841, 0.438, 3.824], [2.591, 8.966, 5.574], [5.174, 7.156, 0.967], [9.145, 6.033, 4.137], [2.438, 2.805, 5.998], [3.099, 5.462, 7.709], [0.622, 6.551, 2.892], [10.346, 3.907, 2.842], [5.212, 4.311, 5.276], [1.794, 0.922, 3.72], [5.168, 2.911, 0.197], [1.557, 10.324, 9.912], [0.668, 6.875, 6.058], [9.644, 5.549, 8.142], [4.217, 9.707, 0.559], [3.196, 5.196, 10.691], [6.255, 0.758, 1.396], [8.108, 3.412, 7.153], [5.436, 9.264, 7.021], [8.246, 5.734, 1.49], [4.583, 7.138, 5.68], [7.81, 2.893, 2.073], [10.058, 8.92, 3.802], [10.593, 8.832, 0.947], [9.364, 3.123, 9.713], [7.178, 8.809, 4.754], [2.243, 2.63, 8.957], [5.006, 9.803, 3.667], [7.719, 0.632, 6.395], [3.452, 6.794, 2.654], [2.554, 3.843, 2.265], [10.645, 5.799, 0.147], [1.99, 5.148, 4.544], [5.586, 4.406, 2.31], [8.937, 8.448, 6.942], [7.861, 8.585, 1.451], [10.01, 1.769, 4.731], [5.241, 3.559, 7.991], [7.265, 9.813, 9.267], [2.376, 7.687, 0.247], [10.373, 2.107, 7.328], [4.906, 1.4, 6.062], [0.771, 3.07, 0.425], [4.77, 2.097, 3.178], [8.444, 7.434, 9.706], [6.891, 1.796, 9.219], [4.122, 0.66, 9.169]]}}, "run_times": ["melt and quench on the learned potential PET-MAD-S 1.6 (with VASP's single points, to correct its pressure), 6 runs (100 atoms): 2,156 to 4,961 s each on 16 vCPUs (AMD EPYC, Intel Xeon).", "r²SCAN+rVV10 relaxation in VASP, 6 runs (100 atoms): 481 to 3,356 s each on 16 vCPUs (AMD EPYC).", "r²SCAN response to a field in VASP, 4 runs (100 atoms): 1,282 to 1,929 s each on 16 vCPUs (AMD EPYC).", "r²SCAN+rVV10 force constants in VASP, 4 runs (100 atoms): 610 to 1,053 s each on 16 vCPUs (AMD EPYC).", "r²SCAN+rVV10 elastic constants in VASP, 6 runs (100 atoms): 1,177 to 1,981 s each on 16 vCPUs (AMD EPYC, Intel Xeon).", "HSE06 levels in VASP, 4 runs (100 atoms): 142 to 328 s each on 16 vCPUs (AMD EPYC, Intel Xeon).", "r²SCAN optical spectrum in VASP, 4 runs (100 atoms): 1,002 to 1,606 s each on 16 vCPUs (AMD EPYC, Intel Xeon)."]}